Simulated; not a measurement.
{"formula": "Tl2Zn(H2P2O7)2·2H2O", "space_group": "P-1", "property": "Bader charges", "method": {"name": "r²SCAN, with Bader's analysis of the density", "program": "our DFT code", "known_error": "In our tests on over 100 crystals, our DFT code's and VASP's mean charges of an element differed by 0.01 e in the median, and by about 0.3 e at most, in perchlorates, where our DFT code's match a calculation with all the electrons."}, "notes": ["Sites are numbered by element in the order of the structure's list, and are given only where an element's atoms differ by 0.05 e or more.", "A Bader charge is not an oxidation state: in a salt it's usually smaller, and in an alloy it also counts how the atoms share the space.", "Our own script averages the atoms' charges, and gives any maximum of the density on a bond between two like atoms of a non-metal or metalloid to those atoms.", "The values leave out spin–orbit coupling.", "The remaining notes are on the crystal's structure and ground state.", "The gap in r²SCAN is typically 20 to 30% too narrow, by our tests.", "With spin–orbit coupling a gap in r²SCAN is usually too narrow, so it needn't be nearer the real one than the gap without."], "values": {"mean_charges_e": {"Tl": 0.88, "Zn": 1.47, "H": 0.66, "P": 3.87, "O": -1.5}, "charges_of_unlike_sites_e": {"O1": -1.26, "O2": -1.61, "O3": -1.54, "O4": -1.53, "O5": -1.49, "O6": -1.53, "O7": -1.54, "O8": -1.49}, "mean_basin_volumes_Å3": {"Tl": 30.9, "Zn": 8.7, "H": 1.5, "P": 2.9, "O": 16.8}}, "structure": {"cell": {"a": 6.94, "b": 7.408, "c": 7.652, "alpha": 81.05, "beta": 72.29, "gamma": 85.02}, "sites": [["Tl", "2i", 0.3945, 0.7758, 0.1995], ["Zn", "1a", 0, 0, 0], ["H", "2i", 0.1223, 0.1839, 0.6484], ["H", "2i", 0.1108, 0.3203, 0.7909], ["H", "2i", 0.2369, 0.4587, 0.0387], ["H", "2i", 0.4375, 0.2331, 0.4189], ["P", "2i", 0.163, 0.2288, 0.2602], ["P", "2i", 0.2521, 0.6944, 0.7456], ["O", "2i", 0.0497, 0.2122, 0.7735], ["O", "2i", 0.0755, 0.7376, 0.6457], ["O", "2i", 0.1937, 0.1078, 0.1118], ["O", "2i", 0.247, 0.1558, 0.4175], ["O", "2i", 0.2506, 0.4206, 0.1697], ["O", "2i", 0.2276, 0.5007, 0.8441], ["O", "2i", 0.2466, 0.8384, 0.8656], ["O", "2i", 0.4398, 0.7072, 0.5704]], "relaxed_in": "r²SCAN", "starting_structure": "a calculated one from the Materials Project"}, "ground_state": {"method": "r²SCAN", "program": "our DFT code", "energy_above_hull_meV_per_atom": 0, "magnetic_order": "none"}, "run_times": {"this_property": ["Our DFT code, r²SCAN single point with Bader charges (31 atoms, 120 k-points): 22 s on 16 vCPUs (AMD EPYC)."]}}